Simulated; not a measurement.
{"formula": "CsUTe2Cl", "space_group": "P2_1/m", "property": "Bader charges", "method": {"name": "r²SCAN+rVV10, with Bader's analysis of the density", "program": "our DFT code", "known_error": "In our tests on over 100 crystals, our DFT code's and VASP's mean charges of an element differed by 0.01 e in the median, and by about 0.3 e at most, in perchlorates, where our DFT code's match a calculation with all the electrons."}, "notes": ["Sites are numbered by element in the order of the structure's list, and are given only where an element's atoms differ by 0.05 e or more.", "A Bader charge is not an oxidation state: in a salt it's usually smaller, and in an alloy it also counts how the atoms share the space.", "Our own script averages the atoms' charges, and gives any maximum of the density on a bond between two like atoms of a non-metal or metalloid to those atoms.", "The values leave out spin–orbit coupling.", "The remaining notes are on the crystal's structure and ground state.", "A partly filled 5f shell has several states in r²SCAN, and a calculation can end in one that is up to 0.1 eV per atom above the lowest, with another gap and another ranking of the magnetic orders.", "The ground state's moments on uranium are the spins alone, without the orbital moments that spin–orbit coupling brings. The real moments on uranium, and their order, may be quite different, or they may vanish.", "r²SCAN+rVV10 can choose the wrong magnetic order, or give one to a crystal that really has none."], "caution": "The crystal's structure or ground state is in some doubt; see the notes after the results.", "structure": {"cell": {"a": 9.509, "b": 4.529, "c": 9.631, "beta": 108.38}, "sites": [["Cs", "2e", 0.1751, 0.25, 0.2932], ["U", "2e", 0.351, 0.25, 0.8091], ["Te", "2e", 0.5977, 0.25, 0.3752], ["Te", "2e", 0.6958, 0.25, 0.9889], ["Cl", "2e", 0.0678, 0.25, 0.6614]], "relaxed_in": "r²SCAN+rVV10", "starting_structure": "a calculated one from the Alexandria database"}, "values": {"mean_charges_e": {"Cs": 0.82, "U": 1.89, "Te": -1.0, "Cl": -0.72}, "charges_of_unlike_sites_e": {"Te1": -0.94, "Te2": -1.05}, "mean_basin_volumes_Å3": {"Cs": 39.5, "U": 22.4, "Te": 48.7, "Cl": 33.4}}, "ground_state": {"method": "r²SCAN+rVV10", "program": "our DFT code", "energy_above_hull_meV_per_atom": 76, "magnetic_order": "antiferromagnetic"}, "notes_on_the_results": {"notes": ["The basins leave out 2% of the cell, where the density is under 0.001 electrons per bohr³.", "The remaining notes are on the crystal's structure and ground state.", "The crystal's relaxation moved far from the starting structure.", "r²SCAN puts the filled 5f levels of uranium too high and the empty ones too low, so the real gap may be much wider than r²SCAN's. Spin–orbit coupling, which is left out, splits the 5f bands of uranium, and may change the band gap markedly."]}, "run_times": {"this_property": ["Our DFT code, r²SCAN+rVV10 single point with Bader charges (20 atoms, 48 k-points, spin-polarised): 10 min on 16 vCPUs (Intel Xeon)."]}}